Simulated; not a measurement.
{"subject": "Segregation of W in place of Si to the coherent interface of C54 TiSi2(001) with O-terminated α-quartz SiO2(0001)", "series": ["Guests in place of Si at the coherent interface of C54 TiSi2(001) with O-terminated α-quartz SiO2(0001), in which the guest changes", "W in place of Si at the interfaces of TiSi2 (C54), in which the other material or the faces that meet changes"], "method": "Plane-wave PAW r²SCAN, at a cutoff of 540 eV, with no spin–orbit coupling, zero-point energy or entropy. The periodic cell has 108 sites and one guest for every 0.59 nm² of the interface, 8.2 Å from its images. Its size is fixed, and its second interface, whose atoms are held, is 12.8 Å away across the TiSi2. The learned potential PET-MAD proposed forms at the interface from 64 starts. r²SCAN relaxed 8 of those forms, mostly the likeliest to be lowest. The perfect crystal, in a cell of 96 sites, was searched likewise. Throughout, the perfect crystal included, the guest replaces one Si atom. It may prefer another sort of site, which isn't compared here. A guest beside a vacancy wasn't tried, and a large one may lie lower there. Nor was it tried on the sites of the SiO2 or inside that, where it may lie lower. Relaxations ran to 0.015 eV/Å, looser than the program's default, on 6 k-points with a Gaussian smearing of 0.25 eV. Each energy is a single point on 41 k-points, at a smearing of 0.15 eV, with a search for lower electronic states, extrapolated to no smearing. In those the program solves a few k-points and interpolates to the rest, which isn't its default, and the search's trials take a coarser mesh. The other cells' meshes are about as dense. The other methods are such single points on r²SCAN's lowest structures, scaled to their own volume of TiSi2: PBEsol (510 eV, lengths × 0.996) and RPBE (510 eV, lengths × 1.0114). Neighbours are an element's atoms up to 1.25 times as far as its nearest. A Bader charge is left out where the program warned that the basins are ill-defined. A segregation energy is a form's energy less that of the guest's lowest form in the perfect crystal, so a negative one means that the interface binds it. Whether the guest would dissolve or precipitate isn't tested.", "known_errors": "In our tests on 6 cases at interfaces, twice the area moved the lowest segregation energy by 0.04 eV on average (8% of the mean size, and at most 0.11 eV), and the change in the work of separation by 0.07 eV on average (8% of the mean size, and at most 0.18 eV). Harder searches on other potentials found a form over 0.05 eV lower, in the bulk or at the interface, in none of 20 random cases, and on the faces in 4 of 20. None of those tests had a compound wire or SiO2. ", "lab_check": "Too few measurements could be compared to pass or fail our segregation energies at interfaces. Against the only one, a loosely measured enthalpy at Al's interface with Al₂O₃, r²SCAN bound the guest too weakly, by 57% of the measured size.", "clean_interface": {"method": "r²SCAN", "surface_cells_of_wire_and_partner": [1, 1], "angle_between_their_shortest_lattice_vectors_deg": 0.1, "wire_strain_percent": 0, "partner_principal_strains_percent": [-2.9, -3.4], "wire_thickness_A": 12.8, "partner_thickness_A": 11.4, "wire_atoms_in_a_full_layer": 9, "wire_atoms_added_at_the_interface": -6, "wires_outer_layers": [{"atoms": 3, "spacing_from_the_partners_first_layer_A": 0.36}, {"atoms": 9, "spacing_from_the_partners_first_layer_A": 2.23}], "pairs_across_the_interface": {"Si-O": {"shortest_A": 1.65, "within_2.12_A": {"pairs_per_nm2": 6.8, "mean_A": 1.7}}, "Si-Si": {"shortest_A": 2.88}, "Ti-O": {"shortest_A": 1.94, "within_2.71_A": {"pairs_per_nm2": 11.9, "mean_A": 2.22}}, "Ti-Si": {"shortest_A": 2.91, "within_3.25_A": {"pairs_per_nm2": 3.4, "mean_A": 3.07}}}, "work_of_separation_J_m2": 6.42, "parted_face": "The faces keep the interface's own arrangement or number of atoms, so they aren't both perfect.", "work_of_adhesion_against_a_perfect_face_J_m2": 6.09, "work_of_parting_one_layer_within_the_wire_J_m2": 3.26, "bonds_that_the_partners_bare_face_formed_A": {"O-O": [1.61, 1.61, 1.61]}, "found_by": "learned potentials' searches over translations and the number of the wire's formula units, with the lowest forms relaxed in r²SCAN. The orientation and termination were chosen, and the interface was kept sharp."}, "doubts": ["Some of these results are doubtful; see the notes after them."], "in_the_perfect_crystal": [{"form": "in place of Si", "r²SCAN": {"site_without_the_guest": {"neighbours": "5 Si at a mean 2.66 Å and 5 Ti at a mean 2.67 Å", "Voronoi_volume_A3": 13.9}, "guest_to_neighbours_A": {"Ti": [2.58, 2.58, 2.64, 2.84, 2.85], "Si": [2.6, 2.61, 2.67, 2.67, 2.77, 2.99, 3.0]}, "guest_Voronoi_volume_A3": 14.1, "largest_move_of_the_host_A": 0.13, "guest_Bader_charge_e": -0.29}}], "at_the_interface": [{"form": "in place of Si, 1.4 Å from the plane", "such_places_per_nm2": 1.7, "r²SCAN": {"site_without_the_guest": {"neighbours": "5 Si at a mean 2.64 Å and 5 Ti at a mean 2.64 Å", "Voronoi_volume_A3": 14.1}, "guest_off_that_site_A": 0.4, "guest_to_neighbours_A": {"Si": [2.41, 2.54, 2.56, 2.71, 2.74, 2.85], "Ti": [2.67, 2.71, 2.72, 2.74, 3.18]}, "guest_Voronoi_volume_A3": 14.4, "largest_move_of_the_host_A": 0.6, "segregation_energy_eV": -1.34}}, {"form": "in place of Si, 1.3 Å from the plane", "such_places_per_nm2": 1.7, "r²SCAN": {"site_without_the_guest": {"neighbours": "4 Si at a mean 2.55 Å and 4 Ti at a mean 2.76 Å", "Voronoi_volume_A3": 15.9}, "guest_off_that_site_A": 0.34, "guest_to_neighbours_A": {"Si": [2.42, 2.51, 2.51, 2.69, 2.71, 2.73], "Ti": [2.72, 2.73, 2.8, 3.13]}, "guest_Voronoi_volume_A3": 15.3, "largest_move_of_the_host_A": 0.46, "guest_Bader_charge_e": -0.15, "segregation_energy_eV": -1.33}}, {"form": "in place of Si, 1.4 Å from the plane", "such_places_per_nm2": 1.7, "r²SCAN": {"site_without_the_guest": {"neighbours": "4 Si at a mean 2.55 Å, 4 Ti at a mean 2.72 Å and 4 O at a mean 3.54 Å", "Voronoi_volume_A3": 15.7}, "guest_off_that_site_A": 0.53, "guest_to_neighbours_A": {"Si": [2.39, 2.48, 2.5, 2.63, 2.72, 2.86], "Ti": [2.64, 2.65, 2.87, 3.22]}, "guest_Voronoi_volume_A3": 15.1, "largest_move_of_the_host_A": 0.6, "segregation_energy_eV": -1.05}}, {"form": "in place of Si, 1.6 Å from the plane", "such_places_per_nm2": 1.7, "r²SCAN": {"site_without_the_guest": {"neighbours": "4 Si at a mean 2.52 Å and 4 Ti at a mean 2.73 Å", "Voronoi_volume_A3": 15.5}, "guest_off_that_site_A": 0.86, "guest_to_neighbours_A": {"Si": [2.33, 2.44, 2.47, 2.56, 2.67, 2.74], "Ti": [2.67, 2.73, 2.81, 3.34]}, "guest_Voronoi_volume_A3": 14.2, "largest_move_of_the_host_A": 0.55, "guest_Bader_charge_e": -0.38, "segregation_energy_eV": -0.91}}, {"form": "off its site, 0.5 Å from the plane, towards the SiO2, with one Si site (the tightest) left empty 2.3 Å away", "such_places_per_nm2": 1.7, "r²SCAN": {"site_without_the_guest": {"neighbours": "2 O at a mean 1.71 Å", "Voronoi_volume_A3": 11.6}, "guest_off_that_site_A": 2.29, "guest_to_neighbours_A": {"O": [2.04, 2.1, 2.39, 2.44], "Si": [2.43, 2.47, 2.54, 2.91], "Ti": [2.8, 2.99]}, "guest_Voronoi_volume_A3": 11.4, "largest_move_of_the_host_A": 0.46, "guest_Bader_charge_e": 0.96, "segregation_energy_eV": -0.9}}, {"form": "in place of Si, 3.5 Å from the plane", "such_places_per_nm2": 1.7, "r²SCAN": {"site_without_the_guest": {"neighbours": "5 Si at a mean 2.64 Å and 5 Ti at a mean 2.69 Å", "Voronoi_volume_A3": 13.9}, "guest_off_that_site_A": 0.4, "guest_to_neighbours_A": {"Si": [2.55, 2.56, 2.58, 2.73, 2.79, 2.81, 2.97], "Ti": [2.63, 2.63, 2.7, 2.79, 3.09]}, "guest_Voronoi_volume_A3": 14.2, "largest_move_of_the_host_A": 0.28, "guest_Bader_charge_e": -0.23, "segregation_energy_eV": -0.44}}, {"form": "in place of Si, 1.4 Å from the plane (the roomiest site)", "such_places_per_nm2": 1.7, "r²SCAN": {"site_without_the_guest": {"neighbours": "4 Si at a mean 2.64 Å and 4 Ti at a mean 2.71 Å", "Voronoi_volume_A3": 18.2}, "guest_to_neighbours_A": {"Ti": [2.53, 2.8, 2.81, 2.86], "Si": [2.54, 2.56, 2.6, 2.62, 2.96]}, "guest_Voronoi_volume_A3": 18.1, "largest_move_of_the_host_A": 0.21, "guest_Bader_charge_e": -0.26, "segregation_energy_eV": -0.41}}], "lowest_form": {"segregation_energy_eV": {"r²SCAN": -1.34, "PBEsol": -1.18, "RPBE": -1.21}, "agreement": "The methods agree on the sign. In r²SCAN, PBEsol and RPBE the interface binds the guest. They span 0.16 eV, or 12% of the largest."}, "cohesion": {"method": "The cell is parted between its two materials by 13 Å of vacuum, with a dipole correction, and relaxed. The change in the work of separation is the guest's energy on the faces less that in its lowest form at the interface (Rice and Wang's measure), so a positive one strengthens it and a negative one embrittles it. This is ideal brittle parting, with no plasticity, and it matters only as far as the guest gathers there. r²SCAN relaxed 3 of the potential's forms on the faces. The two materials stay joined at the cell's second interface.", "lab_check": "This sort missed its lab check, of the sign of a guest's effect on adhesion. With the guest in the lowest form that counted on either face, r²SCAN (in some cases r²SCAN+rVV10) had the right sign in 12 of 13 cases where it lowers a measured adhesion, and in 6 of 11 where it raises one (3 of 11 before we found values on oxides' faces unsound, and stopped counting them). With the guest kept on the wire's face those were 9 of 13 and 9 of 11. Most of the measurements are loose, and a bare face can be far more reactive than a real one.", "doubts": ["The bare oxygen-rich face is far more reactive than a real one, and the lowest way of pairing its oxygens wasn't searched for.", "Some of these results are doubtful; see the notes after them."], "with_the_guest_on_the_face_of_the_wire": {"form": "in place of Si, 2.0 Å beneath the outermost plane of the face of TiSi2", "r²SCAN": {"site_without_the_guest": {"neighbours": "5 Si at a mean 2.60 Å and 4 Ti at a mean 2.71 Å", "Voronoi_volume_A3": 16.3}, "guest_off_that_site_A": 0.72, "guest_to_neighbours_A": {"Si": [2.49, 2.49, 2.51, 2.58, 2.77], "Ti": [2.57, 2.64, 2.87]}, "guest_Voronoi_volume_A3": 16.3, "largest_move_of_the_host_A": 1.96, "guest_Bader_charge_e": -0.26, "change_in_work_function_eV": -0.14, "segregation_energy_eV": -1.73}, "change_in_work_of_separation_eV_per_guest": {"r²SCAN": -0.39, "PBEsol": -0.6, "RPBE": -0.38}, "at_this_coverage": {"r²SCAN": {"J_m2": -0.11, "percent_of_the_clean_work": -1.7}}, "agreement": "The methods agree on the sign. In r²SCAN, PBEsol and RPBE it lowers the work of this parting, which may not be the easiest. They span 0.22 eV, or 37% of the largest."}, "with_the_guest_on_the_face_of_the_other_material": "No value is given. That parting may be the easier one.", "notes_on_the_results": {"doubts": ["A form that counts on the faces moves three or more of the host's atoms by over 0.6 Å in this narrow cell, so its energy may depend on the coverage. ", "In r²SCAN, on the faces, the cell without the guest is magnetic, which may be an artefact.", "The clean TiSi2 parts more easily within itself, so this isn't where the joint would break, and its own atoms may also gain by staying on the other face.", "So its faces are metastable, and the value of a guest that disturbs them is unsure by up to about 1.6 eV."]}}, "structure": {"about": "The lowest form at the interface, relaxed in r²SCAN, in Å, from the guest outwards. The interface is normal to z.", "cell": [[7.115, 4.132, 0.0], [-7.158, 4.132, 0.0], [-1.769, 0.437, 24.259]], "atoms": "W 0.00 0.00 0.00; Si 0.86 1.22 1.89; Si 0.21 -2.53 0.03; Si 1.39 -0.09 -2.14; Ti -2.42 -1.12 0.23; Si -1.03 -1.47 -2.03; Ti -1.03 1.24 -2.19; Ti 2.59 -0.82 0.07; Si -2.08 1.78 0.05; Ti -0.39 -1.62 2.18; Si 2.21 1.79 -0.10; Ti 0.10 3.18 0.08; O -2.32 -1.29 2.33; O 0.22 2.73 2.32; Si 1.32 2.65 -2.17; O 2.78 -1.27 2.26; O 1.95 1.03 3.14; Ti 1.40 -2.89 -2.12; Si -3.49 -0.17 -2.03; O -0.73 -0.35 4.08; Si -3.58 1.43 1.75; Si -2.33 -0.38 3.67; Si -1.10 -0.19 -4.24; Ti 3.77 1.23 -2.07; Si 2.64 -0.35 3.63; O -2.95 1.04 3.24; O -0.22 -3.11 3.24; Si 3.78 -1.55 -2.05; Ti 1.29 1.23 -4.27; Si 1.35 -1.48 -4.23; Si -4.76 0.32 0.13; Si 5.07 0.32 -0.06; O 1.65 -1.07 4.70; Si -1.05 2.61 -4.29; Si 0.22 3.70 3.66; Ti -1.05 -2.89 -4.22; Si 0.21 -0.82 5.38; Si 3.67 -0.17 -4.21; Ti -3.46 1.21 -4.22; Si -3.40 -1.50 -4.22; O -0.72 3.03 4.79; O -3.03 -1.02 4.96; O 4.07 -0.14 4.30; O -0.33 -2.18 6.01; Ti 0.11 -0.87 -6.37; Si 6.12 -0.20 -2.16; O 0.19 0.28 6.56; Si 0.06 1.87 -6.41; O 2.07 1.90 6.07; Si -2.25 0.52 -6.36; Si 2.53 0.51 -6.37; O -2.76 1.94 6.00; O -5.40 -0.33 4.26; Si -2.31 -2.26 -6.37; Si -4.54 -0.83 5.52; Si 2.46 -2.26 -6.38; Si -5.85 -0.14 -4.26; Si 0.14 -3.61 -6.37; Si 5.00 -0.80 5.45; Si 1.12 1.39 7.28; Si -1.18 -2.72 7.29; Ti -4.65 -0.87 -6.36; Ti 4.85 -0.87 -6.37; O -4.56 0.24 6.72; Si -3.60 1.41 7.28; O 0.20 2.57 7.88; O -2.13 -1.58 7.91; O 5.05 0.21 6.71; O 2.63 -1.56 7.89; Si 0.06 0.52 -8.51; O 2.07 0.87 8.46; Si 0.09 -2.30 -8.47; O -2.57 0.91 8.41; Ti -2.30 -0.87 -8.55; Ti 2.46 -0.87 -8.55; Si -2.31 1.83 -8.47; Si 2.45 1.83 -8.47; O -0.16 -3.20 8.43; Ti 0.06 3.26 -8.55; Si -2.05 -0.46 9.08; Si 2.70 -0.47 9.09; O -0.53 -0.29 9.58; Si -4.69 0.53 -8.50; Si 4.83 0.53 -8.50; Si 0.31 3.68 9.07; O 4.21 -0.26 9.59; O 1.85 -0.94 10.37; Si -0.92 -1.64 -10.50; Si 1.19 -0.12 -10.70; O -2.92 -0.86 10.36; O -0.57 3.25 10.34; Si 1.44 2.48 -10.50; Si 0.33 -0.77 10.88; O -5.29 -0.28 9.59; Ti -1.12 1.06 -10.91; Si -3.58 -0.12 -10.68; Si 3.83 -1.64 -10.49; Ti 1.27 -3.07 -10.90; Ti 3.64 1.07 -10.91; Si -2.09 3.39 10.88; O -0.15 -2.13 11.57; Si -4.44 -0.74 10.89; O 2.22 2.02 11.57; O -2.54 2.01 11.57; O 0.22 0.38 12.05; Si 5.94 -0.12 -10.69; O -4.55 0.40 12.07; O 4.95 0.40 12.06"}, "notes_on_the_results": {"doubts": ["In r²SCAN, at the interface, the final single point has forces of up to 0.30 eV/Å, so the form may lie somewhat lower."]}, "run_times": ["relaxations with the learned potential PET-MAD, which propose the guest's sites, 3 runs (96 to 108 atoms): 177 to 343 s each on 16 vCPUs (AMD EPYC, Intel Xeon).", "r²SCAN relaxation, 24 runs (96 to 108 atoms): 93 to 2,553 s each on 8 vCPUs (AMD EPYC, AMD EPYC 9755, Intel Xeon).", "r²SCAN single point, with a search for lower electronic states, in the DFT code, 8 runs (96 to 108 atoms): 337 to 1,747 s each on 8 vCPUs (AMD EPYC, Intel Xeon).", "PBEsol stresses of the perfect crystal, for its lattice, in the DFT code (6 atoms): 76 s on 16 vCPUs (AMD EPYC).", "PBEsol single point, with a search for lower electronic states, in the DFT code, 3 runs (96 to 108 atoms): 206 to 753 s each on 8 vCPUs (AMD EPYC, Intel Xeon).", "RPBE stresses of the perfect crystal, for its lattice, in the DFT code (6 atoms): 59 s on 16 vCPUs (AMD EPYC).", "RPBE single point, with a search for lower electronic states, in the DFT code, 3 runs (96 to 108 atoms): 172 to 1,065 s each on 8 vCPUs (AMD EPYC, Intel Xeon).", "r²SCAN single point, with a search for lower electronic states, in the DFT code, in which at least one calculation stopped for want of memory, 2 runs (108 atoms): 700 to 771 s each on 8 vCPUs (AMD EPYC).", "r²SCAN single point, with a search for lower electronic states, in the DFT code, 5 runs (108 atoms): 478 to 1,420 s each on 16 vCPUs (AMD EPYC, AMD EPYC 9755, Intel Xeon, Intel Xeon 6975P-C).", "PBEsol single point, with a search for lower electronic states, in the DFT code, 4 runs (108 atoms): 163 to 552 s each on 16 vCPUs (AMD EPYC, Intel Xeon).", "RPBE single point, with a search for lower electronic states, in the DFT code, 4 runs (108 atoms): 348 to 531 s each on 16 vCPUs (AMD EPYC, Intel Xeon).", "r²SCAN single point, with a search for lower electronic states, in the DFT code (108 atoms): 41 s on one H200.", "PBEsol single point, with a search for lower electronic states, in the DFT code (108 atoms): 22 s on one H200.", "RPBE single point, with a search for lower electronic states, in the DFT code (108 atoms): 28 s on one H200."]}